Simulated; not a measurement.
{"series": "HfO2 with 1 Mg on cation sites, 1 anion vacancy and n uncompensated anion vacancies, in a cell of 32 formula units, stress-free", "what_changes": "the number n", "about": "These values are gathered from the members' own records, and the series may have further members that aren't given here. A pair of members is compared in the methods that have both. The methods disagree on it if two put it in opposite orders, each by more than any stated margin, and it's otherwise too close to tell if one is within that margin. Signs are counted likewise. A percentage is null where the mean size is within the margin. Agreement between methods doesn't show that they're right.", "quantities": [{"quantity": "the monoclinic (P2₁/c) phase's energy over the polar phase's, in meV per formula unit", "methods_and_checks": ["DFT, from structures that the learned potential PET-MAD proposed. Each semilocal functional has its own relaxations, and any other method is a single point on those of r²SCAN+rVV10. The nearest checks against measurements follow, for r²SCAN+rVV10. The tetragonal phase's energy over the monoclinic's at 0 K, against the heats of that change in hot HfO2 and ZrO2: 28% too high on 2 values (mark 30%); the change is 98% off. This missed our marks. Whether the dopants with which one lab found a high remanent polarisation (Y, La, Sr, Ba, Nd, Sm and Er) favour polar over monoclinic HfO2, at 6.25%, more than those with a low one (Al, Ga, In, Mg, Co and Ni): 42 of 42 pairs go the right way. This met our marks. The order within either group wasn't tested. Which way HfO2's phases move with more Y, Sr, Ba, Mg or Ce, against experiment: 5 of 6 go the right way. This met our marks. The wrong one is Mg's."], "members": [{"member": "n = 0 (Hf31MgO63)", "r²SCAN+rVV10": -45.4, "r²SCAN": -62.0, "PBEsol": -60.4, "LDA": -49.5, "HSE06": -70.3}, {"member": "n = 1 (Hf31MgO62)", "r²SCAN+rVV10": -37.7, "r²SCAN": -54.3, "PBEsol": -53.0, "LDA": -42.0, "HSE06": -62.3}, {"member": "n = 2 (Hf31MgO61)", "r²SCAN+rVV10": -32.4, "r²SCAN": -47.7, "PBEsol": -46.1, "LDA": -36.2, "HSE06": -55.4}], "agreement": {"margin": 2.0, "all methods": {"on_each_member's_sign": {"agree": 3, "disagree": 0}, "on_each_pair's_order": {"agree": 3, "disagree": 0}}, "r²SCAN against r²SCAN+rVV10": {"on_each_member's_sign": {"agree": 3, "disagree": 0}, "on_each_pair's_order": {"agree": 3, "disagree": 0}, "mean_difference": -16.2, "mean_absolute_difference_as_percent_of_the_mean_size": 42.0, "mean_absolute_difference_in_changes_between_members_as_percent_of_their_mean_size": 10.0}, "PBEsol against r²SCAN+rVV10": {"on_each_member's_sign": {"agree": 3, "disagree": 0}, "on_each_pair's_order": {"agree": 3, "disagree": 0}, "mean_difference": -14.7, "mean_absolute_difference_as_percent_of_the_mean_size": 38.1, "mean_absolute_difference_in_changes_between_members_as_percent_of_their_mean_size": 12.3}, "LDA against r²SCAN+rVV10": {"on_each_member's_sign": {"agree": 3, "disagree": 0}, "on_each_pair's_order": {"agree": 3, "disagree": 0}, "mean_difference": -4.07, "mean_absolute_difference_as_percent_of_the_mean_size": 10.6, "mean_absolute_difference_in_changes_between_members_as_percent_of_their_mean_size": 3.8}, "HSE06 against r²SCAN+rVV10": {"on_each_member's_sign": {"agree": 3, "disagree": 0}, "on_each_pair's_order": {"agree": 3, "disagree": 0}, "mean_difference": -24.2, "mean_absolute_difference_as_percent_of_the_mean_size": 62.8, "mean_absolute_difference_in_changes_between_members_as_percent_of_their_mean_size": 14.6}}}, {"quantity": "the tetragonal (P4₂/nmc) phase's energy over the polar phase's, in meV per formula unit", "methods_and_checks": ["DFT, from structures that the learned potential PET-MAD proposed. Each semilocal functional has its own relaxations, and any other method is a single point on those of r²SCAN+rVV10. The nearest checks against measurements follow, for r²SCAN+rVV10. The tetragonal phase's energy over the monoclinic's at 0 K, against the heats of that change in hot HfO2 and ZrO2: 28% too high on 2 values (mark 30%); the change is 98% off. This missed our marks. Whether the dopants with which one lab found a high remanent polarisation (Y, La, Sr, Ba, Nd, Sm and Er) favour polar over monoclinic HfO2, at 6.25%, more than those with a low one (Al, Ga, In, Mg, Co and Ni): 42 of 42 pairs go the right way. This met our marks. The order within either group wasn't tested. Which way HfO2's phases move with more Y, Sr, Ba, Mg or Ce, against experiment: 5 of 6 go the right way. This met our marks. The wrong one is Mg's."], "members": [{"member": "n = 0 (Hf31MgO63)", "note": "Its own record lists a doubt. In r²SCAN, the tetragonal phase relaxed to a structure nearer to the polar phase.", "r²SCAN+rVV10": 60.8, "PBEsol": 56.1, "LDA": 49.1, "HSE06": 56.9}, {"member": "n = 1 (Hf31MgO62)", "note": "Its own record lists a doubt. The cell that is listed as tetragonal is so only on average. It has distorted with the cell's own period, and only 69% of the Hf and Zr that could have eight bonds keep them. An undistorted tetragonal phase would lie higher.", "r²SCAN+rVV10": 56.8, "r²SCAN": 52.9, "PBEsol": 52.4, "LDA": 46.0, "HSE06": 53.1}, {"member": "n = 2 (Hf31MgO61)", "note": "Its own record lists a doubt. The cell that is listed as tetragonal is so only on average. It has distorted with the cell's own period, and only 36% of the Hf and Zr that could have eight bonds keep them. An undistorted tetragonal phase would lie higher.", "r²SCAN+rVV10": 46.8, "r²SCAN": 47.4, "PBEsol": 42.4, "LDA": 37.5, "HSE06": 43.9}], "agreement": {"margin": 2.0, "all methods": {"on_each_member's_sign": {"agree": 3, "disagree": 0}, "on_each_pair's_order": {"agree": 3, "disagree": 0}}, "PBEsol against r²SCAN+rVV10": {"on_each_member's_sign": {"agree": 3, "disagree": 0}, "on_each_pair's_order": {"agree": 3, "disagree": 0}, "mean_difference": -4.5, "mean_absolute_difference_as_percent_of_the_mean_size": 8.2, "mean_absolute_difference_in_changes_between_members_as_percent_of_their_mean_size": 2.1}, "LDA against r²SCAN+rVV10": {"on_each_member's_sign": {"agree": 3, "disagree": 0}, "on_each_pair's_order": {"agree": 3, "disagree": 0}, "mean_difference": -10.6, "mean_absolute_difference_as_percent_of_the_mean_size": 19.3, "mean_absolute_difference_in_changes_between_members_as_percent_of_their_mean_size": 17.1}, "HSE06 against r²SCAN+rVV10": {"on_each_member's_sign": {"agree": 3, "disagree": 0}, "on_each_pair's_order": {"agree": 3, "disagree": 0}, "mean_difference": -3.5, "mean_absolute_difference_as_percent_of_the_mean_size": 6.4, "mean_absolute_difference_in_changes_between_members_as_percent_of_their_mean_size": 7.1}, "r²SCAN against r²SCAN+rVV10": {"on_each_member's_sign": {"agree": 2, "disagree": 0}, "on_each_pair's_order": {"agree": 1, "disagree": 0}, "mean_difference": -1.65, "mean_absolute_difference_as_percent_of_the_mean_size": 4.3, "mean_absolute_difference_in_changes_between_members_as_percent_of_their_mean_size": 45.0}}}, {"quantity": "the polar phase's gap, in eV", "methods_and_checks": ["DFT, from structures that the learned potential PET-MAD proposed. Each semilocal functional has its own relaxations, and any other method is a single point on those of r²SCAN+rVV10. The gap counts a defect's level. The nearest checks against measurements follow. The HSE06 gap, against a film of Hf0.5Zr0.5O2: 6% too high on 1 value (mark 10%). This met our marks."], "members": [{"member": "n = 0 (Hf31MgO63)", "r²SCAN+rVV10": 4.19, "r²SCAN": 4.28, "PBEsol": 3.77, "LDA": 3.72, "HSE06": 5.37}, {"member": "n = 1 (Hf31MgO62)", "r²SCAN+rVV10": 2.01, "r²SCAN": 2.07, "PBEsol": 1.73, "LDA": 1.65, "HSE06": 2.71}, {"member": "n = 2 (Hf31MgO61)", "r²SCAN+rVV10": 1.83, "r²SCAN": 1.88, "PBEsol": 1.54, "LDA": 1.46, "HSE06": 2.47}], "agreement": {"margin": 0.03, "all methods": {"on_each_member's_sign": {"agree": 3, "disagree": 0}, "on_each_pair's_order": {"agree": 3, "disagree": 0}}, "r²SCAN against r²SCAN+rVV10": {"on_each_member's_sign": {"agree": 3, "disagree": 0}, "on_each_pair's_order": {"agree": 3, "disagree": 0}, "mean_difference": 0.0667, "mean_absolute_difference_as_percent_of_the_mean_size": 2.5, "mean_absolute_difference_in_changes_between_members_as_percent_of_their_mean_size": 1.7}, "PBEsol against r²SCAN+rVV10": {"on_each_member's_sign": {"agree": 3, "disagree": 0}, "on_each_pair's_order": {"agree": 3, "disagree": 0}, "mean_difference": -0.33, "mean_absolute_difference_as_percent_of_the_mean_size": 12.3, "mean_absolute_difference_in_changes_between_members_as_percent_of_their_mean_size": 5.9}, "LDA against r²SCAN+rVV10": {"on_each_member's_sign": {"agree": 3, "disagree": 0}, "on_each_pair's_order": {"agree": 3, "disagree": 0}, "mean_difference": -0.4, "mean_absolute_difference_as_percent_of_the_mean_size": 14.9, "mean_absolute_difference_in_changes_between_members_as_percent_of_their_mean_size": 4.7}, "HSE06 against r²SCAN+rVV10": {"on_each_member's_sign": {"agree": 3, "disagree": 0}, "on_each_pair's_order": {"agree": 3, "disagree": 0}, "mean_difference": 0.84, "mean_absolute_difference_as_percent_of_the_mean_size": 31.4, "mean_absolute_difference_in_changes_between_members_as_percent_of_their_mean_size": 22.9}}}, {"quantity": "the barrier to uniform reversal by the tetragonal structure, in meV per formula unit", "methods_and_checks": ["DFT, from structures that the learned potential PET-MAD proposed. Each semilocal functional has its own relaxations, and any other method is a single point on those of r²SCAN+rVV10. A barrier is its top over the starting state, so it leaves out the larger climb from any lower structure on the way. Barriers have no measured values. The nearest checks against measurements follow, for r²SCAN+rVV10. The steepest slope of a uniform reversal's energy against its polarisation, on the route where it's least, against the coercive fields along c of (111) HfO2 films with Ce, Y or Zr: 7.7 times as large on 5 values (mark 50%). This missed our marks. Films switch by nuclei and moving walls."], "members": [{"member": "n = 0 (Hf31MgO63)", "r²SCAN+rVV10": 66.9, "r²SCAN": 69.1, "PBEsol": 62.3, "LDA": 59.9, "HSE06": 62.1}, {"member": "n = 1 (Hf31MgO62)", "note": "Its own record lists a doubt. In PBEsol the band by the tetragonal structure settled on another way than in r²SCAN+rVV10, so its top (71.7 meV per formula unit) isn't counted as this route's barrier.", "r²SCAN+rVV10": 74.0, "r²SCAN": 73.3, "LDA": 69.1, "HSE06": 67.9}, {"member": "n = 2 (Hf31MgO61)", "note": "Its own record lists a doubt. In PBEsol the band by the tetragonal structure settled on another way than in r²SCAN+rVV10, so its top (73.0 meV per formula unit) isn't counted as this route's barrier.", "r²SCAN+rVV10": 66.2, "r²SCAN": 71.2, "LDA": 62.2, "HSE06": 61.5}], "agreement": {"margin": 2.0, "all methods": {"on_each_member's_sign": {"agree": 3, "disagree": 0}, "on_each_pair's_order": {"agree": 2, "disagree": 0, "too_close_to_tell": 1}}, "r²SCAN against r²SCAN+rVV10": {"on_each_member's_sign": {"agree": 3, "disagree": 0}, "on_each_pair's_order": {"agree": 2, "disagree": 0, "too_close_to_tell": 1}, "mean_difference": 2.17, "mean_absolute_difference_as_percent_of_the_mean_size": 3.8, "mean_absolute_difference_in_changes_between_members_as_percent_of_their_mean_size": 73.1}, "LDA against r²SCAN+rVV10": {"on_each_member's_sign": {"agree": 3, "disagree": 0}, "on_each_pair's_order": {"agree": 2, "disagree": 0, "too_close_to_tell": 1}, "mean_difference": -5.3, "mean_absolute_difference_as_percent_of_the_mean_size": 7.7, "mean_absolute_difference_in_changes_between_members_as_percent_of_their_mean_size": 38.5}, "HSE06 against r²SCAN+rVV10": {"on_each_member's_sign": {"agree": 3, "disagree": 0}, "on_each_pair's_order": {"agree": 2, "disagree": 0, "too_close_to_tell": 1}, "mean_difference": -5.2, "mean_absolute_difference_as_percent_of_the_mean_size": 7.5, "mean_absolute_difference_in_changes_between_members_as_percent_of_their_mean_size": 17.9}}}, {"quantity": "the barrier to uniform reversal across the cation planes, in meV per formula unit", "methods_and_checks": ["DFT, from structures that the learned potential PET-MAD proposed. Each semilocal functional has its own relaxations, and any other method is a single point on those of r²SCAN+rVV10. A barrier is its top over the starting state, so it leaves out the larger climb from any lower structure on the way. Barriers have no measured values. The nearest checks against measurements follow, for r²SCAN+rVV10. The steepest slope of a uniform reversal's energy against its polarisation, on the route where it's least, against the coercive fields along c of (111) HfO2 films with Ce, Y or Zr: 7.7 times as large on 5 values (mark 50%). This missed our marks. Films switch by nuclei and moving walls."], "members": [{"member": "n = 0 (Hf31MgO63)", "r²SCAN+rVV10": 160.2, "r²SCAN": 171.7, "PBEsol": 161.7, "LDA": 159.0, "HSE06": 187.5}, {"member": "n = 1 (Hf31MgO62)", "r²SCAN+rVV10": 158.8, "r²SCAN": 171.4, "PBEsol": 158.1, "LDA": 153.0, "HSE06": 187.3}, {"member": "n = 2 (Hf31MgO61)", "r²SCAN+rVV10": 157.9, "r²SCAN": 172.3, "PBEsol": 156.9, "LDA": 149.5, "HSE06": 189.2}], "agreement": {"margin": 2.0, "all methods": {"on_each_member's_sign": {"agree": 3, "disagree": 0}, "on_each_pair's_order": {"agree": 0, "disagree": 0, "too_close_to_tell": 3}}, "r²SCAN against r²SCAN+rVV10": {"on_each_member's_sign": {"agree": 3, "disagree": 0}, "on_each_pair's_order": {"agree": 0, "disagree": 0, "too_close_to_tell": 3}, "mean_difference": 12.8, "mean_absolute_difference_as_percent_of_the_mean_size": 8.1, "mean_absolute_difference_in_changes_between_members_as_percent_of_their_mean_size": null}, "PBEsol against r²SCAN+rVV10": {"on_each_member's_sign": {"agree": 3, "disagree": 0}, "on_each_pair's_order": {"agree": 1, "disagree": 0, "too_close_to_tell": 2}, "mean_difference": -0.0667, "mean_absolute_difference_as_percent_of_the_mean_size": 0.7, "mean_absolute_difference_in_changes_between_members_as_percent_of_their_mean_size": null}, "LDA against r²SCAN+rVV10": {"on_each_member's_sign": {"agree": 3, "disagree": 0}, "on_each_pair's_order": {"agree": 1, "disagree": 0, "too_close_to_tell": 2}, "mean_difference": -5.13, "mean_absolute_difference_as_percent_of_the_mean_size": 3.2, "mean_absolute_difference_in_changes_between_members_as_percent_of_their_mean_size": null}, "HSE06 against r²SCAN+rVV10": {"on_each_member's_sign": {"agree": 3, "disagree": 0}, "on_each_pair's_order": {"agree": 0, "disagree": 0, "too_close_to_tell": 3}, "mean_difference": 29.0, "mean_absolute_difference_as_percent_of_the_mean_size": 18.3, "mean_absolute_difference_in_changes_between_members_as_percent_of_their_mean_size": null}}}, {"quantity": "the barrier on the lowest free path found, in meV per formula unit", "methods_and_checks": ["DFT, from structures that the learned potential PET-MAD proposed. Each semilocal functional has its own relaxations, and any other method is a single point on those of r²SCAN+rVV10. A barrier is its top over the starting state, so it leaves out the larger climb from any lower structure on the way. On a free path the rows of atoms needn't reverse in step, so its barrier depends on the cell's size. The main method is r²SCAN+rVV10. The other methods have only the saddle that is highest in the main one. Barriers have no measured values. The nearest checks against measurements follow, for r²SCAN+rVV10. The steepest slope of a uniform reversal's energy against its polarisation, on the route where it's least, against the coercive fields along c of (111) HfO2 films with Ce, Y or Zr: 7.7 times as large on 5 values (mark 50%). This missed our marks. Films switch by nuclei and moving walls."], "members": [{"member": "n = 0 (Hf31MgO63)", "r²SCAN+rVV10": 54.6, "r²SCAN": 58.8, "PBEsol": 53.4, "LDA": 53.1, "HSE06": 63.9}, {"member": "n = 1 (Hf31MgO62)", "note": "Its own record lists a doubt. ", "r²SCAN+rVV10": 55.5, "r²SCAN": 59.8, "PBEsol": 54.2, "LDA": 53.6, "HSE06": 65.5}, {"member": "n = 2 (Hf31MgO61)", "note": "Its own record lists a doubt. In r²SCAN no saddle was found near the free path's top, so it has no value there. ", "r²SCAN+rVV10": 58.9, "PBEsol": 56.5, "LDA": 55.7}]}, {"quantity": "the polarisation that reverses by the tetragonal structure, in μC/cm²", "methods_and_checks": ["DFT, from structures that the learned potential PET-MAD proposed. Each semilocal functional has its own relaxations, and any other method is a single point on those of r²SCAN+rVV10. The nearest checks against measurements follow, for r²SCAN+rVV10. The polarisation by the tetragonal route, against spontaneous ones inferred from Y-doped HfO2 films: 12% off on 3 values (mark 20%). This met our marks. That polarisation, against √3 times the remanent one of (111) HfO2 films with Ce, Y or Zr: 2.1 times as large on 5 values (mark 20%); the changes are 46% off; 2 of 2 go the right way. This missed our marks. A remanent value counts only the part of a film that is polar and switches."], "members": [{"member": "n = 0 (Hf31MgO63)", "r²SCAN+rVV10": 50.1, "r²SCAN": 48.4, "PBEsol": 50.5, "LDA": 52.8}, {"member": "n = 1 (Hf31MgO62)", "r²SCAN+rVV10": 50.2, "r²SCAN": 48.4, "PBEsol": 50.6, "LDA": 52.9}, {"member": "n = 2 (Hf31MgO61)", "r²SCAN+rVV10": 49.4, "r²SCAN": 47.6, "PBEsol": 50.1, "LDA": 52.4}], "agreement": {"margin": 0.3, "all methods": {"on_each_member's_sign": {"agree": 3, "disagree": 0}, "on_each_pair's_order": {"agree": 2, "disagree": 0, "too_close_to_tell": 1}}, "r²SCAN against r²SCAN+rVV10": {"on_each_member's_sign": {"agree": 3, "disagree": 0}, "on_each_pair's_order": {"agree": 2, "disagree": 0, "too_close_to_tell": 1}, "mean_difference": -1.77, "mean_absolute_difference_as_percent_of_the_mean_size": 3.5, "mean_absolute_difference_in_changes_between_members_as_percent_of_their_mean_size": 12.5}, "PBEsol against r²SCAN+rVV10": {"on_each_member's_sign": {"agree": 3, "disagree": 0}, "on_each_pair's_order": {"agree": 2, "disagree": 0, "too_close_to_tell": 1}, "mean_difference": 0.5, "mean_absolute_difference_as_percent_of_the_mean_size": 1.0, "mean_absolute_difference_in_changes_between_members_as_percent_of_their_mean_size": 37.5}, "LDA against r²SCAN+rVV10": {"on_each_member's_sign": {"agree": 3, "disagree": 0}, "on_each_pair's_order": {"agree": 2, "disagree": 0, "too_close_to_tell": 1}, "mean_difference": 2.8, "mean_absolute_difference_as_percent_of_the_mean_size": 5.6, "mean_absolute_difference_in_changes_between_members_as_percent_of_their_mean_size": 37.5}}}, {"quantity": "the polarisation that reverses across the cation planes, in μC/cm²", "methods_and_checks": ["DFT, from structures that the learned potential PET-MAD proposed. Each semilocal functional has its own relaxations, and any other method is a single point on those of r²SCAN+rVV10. The nearest checks against measurements follow, for r²SCAN+rVV10. The polarisation by the tetragonal route, against spontaneous ones inferred from Y-doped HfO2 films: 12% off on 3 values (mark 20%). This met our marks. That polarisation, against √3 times the remanent one of (111) HfO2 films with Ce, Y or Zr: 2.1 times as large on 5 values (mark 20%); the changes are 46% off; 2 of 2 go the right way. This missed our marks. A remanent value counts only the part of a film that is polar and switches."], "members": [{"member": "n = 0 (Hf31MgO63)", "r²SCAN+rVV10": 66.7, "r²SCAN": 68.0, "PBEsol": 66.5, "LDA": 66.3}, {"member": "n = 1 (Hf31MgO62)", "r²SCAN+rVV10": 66.7, "r²SCAN": 68.0, "PBEsol": 66.4, "LDA": 66.2}, {"member": "n = 2 (Hf31MgO61)", "r²SCAN+rVV10": 66.7, "r²SCAN": 68.0, "PBEsol": 66.3, "LDA": 65.9}], "agreement": {"margin": 0.3, "all methods": {"on_each_member's_sign": {"agree": 3, "disagree": 0}, "on_each_pair's_order": {"agree": 0, "disagree": 0, "too_close_to_tell": 3}}, "r²SCAN against r²SCAN+rVV10": {"on_each_member's_sign": {"agree": 3, "disagree": 0}, "on_each_pair's_order": {"agree": 0, "disagree": 0, "too_close_to_tell": 3}, "mean_difference": 1.3, "mean_absolute_difference_as_percent_of_the_mean_size": 1.9, "mean_absolute_difference_in_changes_between_members_as_percent_of_their_mean_size": null}, "PBEsol against r²SCAN+rVV10": {"on_each_member's_sign": {"agree": 3, "disagree": 0}, "on_each_pair's_order": {"agree": 0, "disagree": 0, "too_close_to_tell": 3}, "mean_difference": -0.3, "mean_absolute_difference_as_percent_of_the_mean_size": 0.4, "mean_absolute_difference_in_changes_between_members_as_percent_of_their_mean_size": null}, "LDA against r²SCAN+rVV10": {"on_each_member's_sign": {"agree": 3, "disagree": 0}, "on_each_pair's_order": {"agree": 0, "disagree": 0, "too_close_to_tell": 3}, "mean_difference": -0.567, "mean_absolute_difference_as_percent_of_the_mean_size": 0.8, "mean_absolute_difference_in_changes_between_members_as_percent_of_their_mean_size": null}}}]}